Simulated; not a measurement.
{"formula": "NaAmTiO4", "space_group": "P2_1/m", "property": "band gap", "method": {"name": "HSE06, without phonons or spin–orbit coupling", "program": "our DFT code", "known_error": "We have no test on such magnets, and in our tests on four magnetic dioxides of actinides HSE06 missed the measured gap by 0.3 eV on average."}, "notes": ["With americium this gap may depend on the code: in our one test, of its diiodide, VASP's was 0.4 eV narrower than our DFT code's.", "HSE06 with spin–orbit coupling isn't set up here for magnets.", "Spin–orbit coupling, which is left out, splits a partly filled f shell, and may change this gap markedly.", "Coordinates of k are in the reciprocal axes of the conventional cell.", "The remaining notes are on the crystal's structure and ground state.", "Nearly all the compounds of Am from which the hull is built are copies of like elements' compounds, so a missing competing phase is likelier than usual.", "A partly filled 5f shell has several states in r²SCAN, and a calculation can end in one that is up to 0.1 eV per atom above the lowest, with another gap and another ranking of the magnetic orders. An order of the 5f electrons can distort a crystal far more here than it really does: in our tests it strained a cubic one by 3.5%. In our tests against measurement, r²SCAN bound trivalent americium too weakly, by about 0.8 eV for each Am atom, and tetravalent by 0.4. So it can make americium divalent where it really isn't.", "The ground state's moments on americium are the spins alone, without the orbital moments that spin–orbit coupling brings. In trivalent americium, the usual kind, the orbital moment cancels the spin, so americium may really have no moment.", "r²SCAN puts the filled 5f levels of americium too high and the empty ones too low, which can close a gap, and then makes its magnetic order unreliable.", "Without a U, r²SCAN can turn an insulating oxide or halide with moments into a metal.", "r²SCAN can give a metal moments that are too large, or that the real one lacks, and can choose the wrong order."], "caution": "The crystal's structure or ground state is in some doubt; see the notes after the results.", "structure": {"cell": {"a": 7.449, "b": 3.731, "c": 12.915, "beta": 90.06}, "sites": [["Na", "2e", 0.1239, 0.25, 0.0813], ["Na", "2e", 0.627, 0.25, 0.0851], ["Am", "2e", 0.1246, 0.25, 0.3894], ["Am", "2e", 0.6255, 0.25, 0.3964], ["Ti", "2e", 0.1246, 0.25, 0.7708], ["Ti", "2e", 0.6245, 0.25, 0.7718], ["O", "2e", 0.1145, 0.25, 0.9056], ["O", "2e", 0.1407, 0.25, 0.5701], ["O", "2e", 0.3726, 0.25, 0.266], ["O", "2e", 0.3747, 0.25, 0.7433], ["O", "2e", 0.6072, 0.25, 0.5717], ["O", "2e", 0.6348, 0.25, 0.9071], ["O", "2e", 0.8743, 0.25, 0.7262], ["O", "2e", 0.8784, 0.25, 0.2667]], "relaxed_in": "r²SCAN", "starting_structure": "a guess, made by putting other elements into another crystal's structure, with its cell estimated from like compounds, by learned potentials and a fit to DFT's volumes"}, "values": {"band_gap_eV": 1.82, "gap_type": "direct", "valence_top_at": "Γ", "conduction_bottom_at": "Γ", "least_direct_gap_eV": 1.82, "band_gap_with_spin_orbit_eV": null}, "ground_state": {"method": "r²SCAN", "program": "our DFT code", "energy_above_hull_meV_per_atom": 40, "band_gap_eV": 0.0, "band_gap_with_spin_orbit_eV": 0.0, "magnetic_order": "ferromagnetic", "kind_of_order_is_decided_in_this_method": false}, "notes_on_the_results": {"notes": ["Both edges belong to the majority spin.", "The conduction bands are as low at the zone-boundary point k = (0, 0, 0.5), to within 0.01 eV.", "The structure was relaxed as a metal's, since r²SCAN leaves it no gap.", "The remaining notes are on the crystal's structure and ground state.", "The crystal's relaxation began in space group P4/nmm with 14 atoms in the primitive cell, and didn't keep that symmetry.", "The magnetic order is undecided, since an order that lay near or below parallel spins in rougher runs has no final run on this structure.", "Spin–orbit coupling takes the ground state's density of states at the Fermi level from 0.14 to 0.21 per eV per atom."]}, "run_times": {"this_property": ["Our DFT code, HSE06 single point with band energies, 2 runs (28 atoms, 48 k-points, bands at 4 k-points, spin-polarised): 13 to 16 min each on 32 vCPUs (Intel Xeon).", "Our DFT code, PBEsol+U single point, 2 runs (28 atoms, 8 k-points, spin-polarised): 30 s to 1.8 min each on 4 vCPUs (Intel Xeon).", "Our DFT code, PBEsol+U search for the lowest filling of the orbitals (28 atoms, 8 k-points, spin-polarised, light settings): 3.1 min on 4 vCPUs (Intel Xeon).", "Together these used 15 vCPU-hours."]}}